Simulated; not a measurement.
{"material": "amorphous SiO₂/largely crystalline HfO₂ with an oxide layer of 50% In and 50% Nd", "family": "dipole layers between amorphous silica and largely crystalline hafnia", "design": {"dopant": "Nd", "codopant": "In", "share": 50}, "added_cations_1e14_per_cm2": {"In": 3.63, "Nd": 3.63}, "method": "Learned potentials made this structure. NEP89 quenched the two films, and PET-MAD relaxed them, and then, with every mass set to 25 u, melted the middle of the stack at 5000 K, held it at 3200 K for 4.5 ps, cooled it to 1400 K in 9 ps and then to 100 K, and relaxed it. r²SCAN in our DFT code at 500 eV (PAW, Γ point, dipole correction) then relaxed it for up to 12 steps, towards 0.12 eV/Å. Atoms tagged 0 stayed where the potentials put them, and those tagged 2 moved as one body. The undoped stacks' and crystalline oxides' values were calculated beforehand in our DFT code, with the same PAW files. A threshold shift is the vacuum step of a blank, which is the same stack with a layer of HfO₂, less this stack's. The learned potential is poor for open 4f shells, so it melted La in place of Nd, and only the DFT relaxation tells the two apart. There Nd is trivalent, with its 4f electrons held in the core, so their levels are left out of the gap.", "check_against_measurements": "This method missed its check: for six elements, differences between mean shifts were 0.32 V off, where 0.25 was allowed and predicting no change gives 0.44. That supports a large change's direction, and not its size. The other quantities are unchecked. No measured shift was compared for In. No measured shift was compared for Nd.", "limits": "There is no silicon channel, gate metal or fixed charge, and the layer was put at the interface by hand. The potentials have no explicit long-range electrostatics. PET-MAD's energies favour large dipoles more than r²SCAN's do, so it probably exaggerates differences between layers. The slab's free faces can set its gap. The melt's height is fixed by an assumed volume for each oxide, which the added thickness mostly repeats.", "note": "This is one small glass. Its step scatters from glass to glass by 0.6 to 1.2 V, depending on the layer, so only the mean of many is a prediction. A state's shares are as our DFT code divides it among the atoms, and another division would give other shares.", "caution": "Some of these results are doubtful; see the notes after them.", "zero_of_the_shifts": "The blank only adds HfO₂ to HfO₂, which should shift nothing, yet its vacuum step lies 0.26 ± 0.05 V from that of the stack with no layer, for an unknown cause. So the zero of these shifts is unsure by about that much, and those from the blank were mostly more negative than the measured ones.", "threshold_shift_of_all_cells_V": {"mean": -0.443, "standard_error": 0.072, "cells": 127, "mean_from_the_stack_with_no_layer": -0.181}, "r2SCAN": {"vacuum_step_hafnia_less_silica_eV": -0.585, "slab_gap_eV": 3.523, "highest_filled_state_shares": {"Si": 0.0, "O": 0.95, "Hf": 0.03, "Nd": 0.02, "In": 0.0}, "lowest_empty_state_shares": {"Si": 0.06, "O": 0.56, "Hf": 0.01, "Nd": 0.01, "In": 0.35}, "threshold_shift_V": -0.656, "largest_force_left_eV_per_angstrom": 0.091, "dopants": {"In": {"effective_coordination_number": 4.62, "oxygen_bond_angstrom": 2.108, "share_of_its_oxygens_on_Si": 0.43, "share_of_its_oxygens_on_Hf": 0.43}, "Nd": {"effective_coordination_number": 5.79, "oxygen_bond_angstrom": 2.397, "share_of_its_oxygens_on_Si": 0.37, "share_of_its_oxygens_on_Hf": 0.63}}, "Si_O_Si_bridges": 43, "oxygens_on_one_Si": 10, "O_O_bonds": 0}, "structure_from_the_learned_potentials": {"cell_angstrom": [10.5, 10.5, 29.0], "elements": "Si Si O O O O Si Si O Si Si Si O O Si O O O O O Si Si Si O Si Si O O Si Si O Si O O O O O Si Si O O O O O O O O O O O Si O Si O O O Si O O O Si O O O O O O O O Si Si O O O O O Hf Hf Hf O O O Hf O O O O O Hf O Hf O Hf O O O O Hf O O Hf O Hf Hf Hf O O Hf Hf O Hf O O O O O Hf O O O O O Hf Hf Hf O Hf O Hf O O O O O O Hf O O O O O Hf O Hf O O O O Nd O Nd O In In O O O O O In In O Nd Nd", "tags": "11101110100010000010101010011111000100001110011001001010010111100110010111211111121212222121212112221222111211222212111221212112221111222222112111111111111111111111", "positions_angstrom": [[3.888, 10.315, 12.809], [8.183, 1.003, 9.264], [1.731, 5.685, 9.553], [2.651, 1.291, 7.27], [5.506, 10.487, 12.531], [9.789, 7.747, 11.366], [6.971, 10.089, 13.197], [8.625, 1.405, 6.16], [7.855, 6.258, 12.256], [2.862, 2.906, 7.2], [1.826, 6.92, 8.553], [10.411, 3.842, 6.111], [2.536, 6.728, 12.379], [6.499, 3.457, 7.434], [7.624, 4.631, 7.478], [4.256, 3.054, 6.279], [7.015, 5.874, 6.654], [8.949, 10.359, 5.738], [7.567, 8.685, 12.732], [7.37, 8.236, 5.612], [9.627, 0.649, 11.923], [3.783, 0.12, 7.307], [2.56, 4.359, 9.953], [3.461, 9.398, 6.276], [8.228, 7.688, 11.613], [7.291, 8.768, 8.818], [8.755, 1.414, 7.804], [0.352, 4.621, 12.863], [0.18, 3.58, 11.694], [7.891, 3.888, 10.287], [0.078, 10.117, 12.726], [3.893, 6.459, 11.509], [2.096, 7.242, 5.407], [6.136, 8.044, 7.928], [7.091, 1.838, 5.674], [5.217, 6.278, 12.431], [9.135, 4.276, 7.023], [0.604, 6.722, 5.894], [6.324, 7.329, 6.465], [3.176, 3.6, 8.659], [1.947, 9.633, 16.306], [3.261, 1.169, 13.512], [7.549, 2.345, 9.893], [7.843, 4.937, 9.041], [9.776, 2.42, 5.528], [7.454, 7.984, 10.209], [1.817, 8.306, 9.516], [1.421, 3.504, 6.694], [3.222, 7.095, 7.73], [9.416, 4.004, 10.773], [3.409, 7.758, 6.252], [8.639, 8.682, 7.859], [6.559, 5.352, 12.545], [4.869, 7.239, 5.743], [8.094, 0.704, 12.612], [10.0, 7.893, 5.629], [8.78, 8.806, 6.211], [3.082, 9.964, 11.357], [7.026, 10.352, 9.066], [6.76, 4.157, 11.44], [3.356, 2.319, 14.721], [4.135, 7.736, 10.49], [4.904, 2.402, 15.241], [5.224, 0.85, 7.083], [3.758, 9.966, 8.768], [3.171, 3.88, 14.224], [3.798, 4.989, 10.794], [0.204, 5.249, 5.274], [0.657, 6.54, 7.512], [3.246, 9.027, 9.996], [5.748, 2.313, 6.562], [9.331, 0.459, 10.316], [3.687, 6.093, 19.678], [8.899, 2.396, 19.899], [7.928, 2.514, 23.721], [0.963, 9.498, 20.004], [7.367, 5.974, 18.4], [4.679, 4.291, 19.653], [4.93, 7.886, 19.573], [3.223, 4.283, 17.891], [6.168, 2.58, 20.056], [2.678, 6.019, 23.714], [10.182, 7.785, 19.618], [10.37, 2.517, 23.664], [9.004, 9.332, 19.182], [7.93, 6.013, 23.716], [2.672, 9.518, 23.718], [10.324, 7.77, 21.707], [9.075, 7.766, 23.294], [8.402, 6.145, 16.606], [6.488, 9.514, 22.193], [3.382, 0.756, 18.089], [9.076, 0.763, 23.296], [1.016, 5.871, 19.884], [7.601, 4.261, 21.904], [6.063, 0.963, 17.992], [0.284, 5.423, 15.692], [3.822, 0.765, 23.294], [5.074, 0.764, 21.709], [7.603, 0.762, 21.908], [4.842, 0.754, 19.591], [5.075, 7.763, 21.707], [3.822, 7.767, 23.291], [3.824, 4.266, 23.295], [9.922, 0.685, 19.472], [3.686, 9.518, 19.837], [8.922, 6.258, 19.64], [1.239, 6.019, 22.188], [9.444, 4.148, 16.41], [6.187, 6.046, 20.118], [6.488, 6.013, 22.192], [7.602, 7.765, 21.906], [5.074, 4.264, 21.711], [10.326, 0.765, 21.708], [9.354, 9.258, 16.014], [10.371, 6.018, 23.661], [2.34, 6.142, 18.163], [0.83, 0.779, 18.03], [6.233, 7.614, 17.968], [2.352, 7.77, 21.899], [2.353, 0.768, 21.902], [3.394, 7.885, 17.961], [6.487, 2.511, 22.194], [10.113, 4.122, 19.644], [1.236, 9.519, 22.188], [0.998, 2.557, 19.997], [7.371, 2.49, 18.349], [10.366, 9.519, 23.663], [1.239, 2.518, 22.19], [2.677, 2.518, 23.719], [0.494, 3.779, 17.799], [9.576, 2.62, 15.156], [6.171, 9.534, 20.038], [5.946, 4.451, 18.094], [5.113, 9.514, 23.661], [9.075, 4.263, 23.291], [5.119, 2.514, 23.667], [5.121, 6.018, 23.667], [7.924, 9.514, 23.726], [2.353, 4.267, 21.904], [2.27, 2.082, 15.929], [2.208, 2.45, 18.196], [10.325, 4.264, 21.705], [2.252, 9.622, 18.332], [10.285, 2.091, 12.238], [3.643, 2.556, 19.729], [1.004, 7.573, 14.355], [7.38, 3.284, 16.376], [7.386, 9.664, 17.2], [6.914, 10.42, 14.769], [0.243, 0.601, 15.576], [3.046, 6.198, 15.92], [0.946, 8.225, 12.379], [10.061, 7.37, 15.951], [3.639, 9.03, 13.715], [0.735, 7.563, 17.875], [8.727, 1.083, 17.751], [8.567, 4.222, 18.322], [6.53, 4.672, 14.001], [2.857, 8.147, 15.337], [1.712, 5.387, 14.147], [1.544, 3.419, 10.781], [7.251, 2.376, 14.367], [4.989, 4.66, 15.846]]}, "structure_after_r2SCAN": {"cell_angstrom": [10.5, 10.5, 29.0], "elements": "Si Si O O O O Si Si O Si Si Si O O Si O O O O O Si Si Si O Si Si O O Si Si O Si O O O O O Si Si O O O O O O O O O O O Si O Si O O O Si O O O Si O O O O O O O O Si Si O O O O O Hf Hf Hf O O O Hf O O O O O Hf O Hf O Hf O O O O Hf O O Hf O Hf Hf Hf O O Hf Hf O Hf O O O O O Hf O O O O O Hf Hf Hf O Hf O Hf O O O O O O Hf O O O O O Hf O Hf O O O O Nd O Nd O In In O O O O O In In O Nd Nd", "tags": "11101110100010000010101010011111000100001110011001001010010111100110010111211111121212222121212112221222111211222212111221212112221111222222112111111111111111111111", "positions_angstrom": [[4.056, 10.313, 12.7], [8.19, 0.996, 9.256], [1.77, 5.686, 9.554], [2.651, 1.291, 7.27], [5.63, 10.582, 12.267], [9.857, 7.858, 11.16], [7.044, 10.166, 13.034], [8.625, 1.405, 6.16], [8.036, 6.311, 12.213], [2.862, 2.906, 7.2], [1.826, 6.92, 8.553], [10.411, 3.842, 6.111], [2.704, 6.803, 12.232], [6.499, 3.457, 7.434], [7.624, 4.631, 7.478], [4.256, 3.054, 6.279], [7.015, 5.874, 6.654], [8.949, 10.359, 5.738], [7.673, 8.756, 12.641], [7.37, 8.236, 5.612], [9.716, 0.697, 11.836], [3.783, 0.12, 7.307], [2.637, 4.383, 9.953], [3.461, 9.398, 6.276], [8.326, 7.745, 11.531], [7.291, 8.768, 8.818], [8.755, 1.414, 7.804], [0.347, 4.739, 12.686], [0.262, 3.602, 11.602], [7.982, 3.855, 10.243], [0.147, 10.156, 12.629], [4.05, 6.486, 11.382], [2.096, 7.242, 5.407], [6.136, 8.044, 7.928], [7.091, 1.838, 5.674], [5.405, 6.355, 12.247], [9.135, 4.276, 7.023], [0.604, 6.722, 5.894], [6.324, 7.329, 6.465], [3.176, 3.6, 8.659], [1.902, 9.755, 15.891], [3.32, 1.156, 13.268], [7.542, 2.334, 9.874], [7.843, 4.937, 9.041], [9.776, 2.42, 5.528], [7.442, 7.959, 10.182], [1.839, 8.29, 9.537], [1.421, 3.504, 6.694], [3.222, 7.095, 7.73], [9.545, 3.919, 10.575], [3.409, 7.758, 6.252], [8.639, 8.682, 7.859], [6.719, 5.434, 12.469], [4.869, 7.239, 5.743], [8.184, 0.784, 12.501], [10.0, 7.893, 5.629], [8.78, 8.806, 6.211], [3.114, 9.817, 11.363], [7.026, 10.352, 9.066], [6.955, 4.143, 11.481], [3.357, 2.36, 14.416], [4.266, 7.717, 10.31], [4.896, 2.454, 14.962], [5.224, 0.85, 7.083], [3.758, 9.966, 8.768], [3.194, 3.903, 13.868], [3.928, 5.005, 10.702], [0.204, 5.249, 5.274], [0.657, 6.54, 7.512], [3.308, 8.978, 9.954], [5.748, 2.313, 6.562], [9.396, 0.475, 10.238], [3.681, 6.222, 19.227], [8.901, 2.483, 19.498], [7.927, 2.616, 23.288], [0.958, 9.603, 19.591], [7.363, 6.082, 17.971], [4.661, 4.391, 19.237], [4.947, 7.992, 19.136], [3.183, 4.364, 17.49], [6.158, 2.703, 19.623], [2.677, 6.12, 23.282], [10.184, 7.887, 19.203], [10.368, 2.619, 23.231], [9.003, 9.425, 18.767], [7.929, 6.114, 23.283], [2.67, 9.62, 23.285], [10.322, 7.871, 21.274], [9.073, 7.868, 22.86], [8.417, 6.248, 16.192], [6.486, 9.616, 21.76], [3.381, 0.852, 17.669], [9.074, 0.865, 22.863], [1.009, 5.954, 19.436], [7.599, 4.362, 21.471], [6.084, 1.029, 17.597], [0.371, 5.542, 15.483], [3.82, 0.867, 22.861], [5.072, 0.866, 21.276], [7.602, 0.863, 21.475], [4.831, 0.85, 19.162], [5.073, 7.865, 21.274], [3.82, 7.869, 22.858], [3.823, 4.368, 22.862], [9.932, 0.774, 19.079], [3.681, 9.594, 19.397], [8.912, 6.386, 19.207], [1.237, 6.121, 21.755], [9.424, 4.26, 16.022], [6.184, 6.157, 19.687], [6.487, 6.115, 21.76], [7.6, 7.867, 21.473], [5.072, 4.366, 21.278], [10.324, 0.867, 21.275], [9.332, 9.352, 15.656], [10.369, 6.12, 23.228], [2.344, 6.239, 17.734], [0.83, 0.858, 17.635], [6.266, 7.746, 17.541], [2.35, 7.871, 21.466], [2.352, 0.87, 21.469], [3.42, 8.006, 17.456], [6.486, 2.613, 21.761], [10.103, 4.208, 19.224], [1.234, 9.62, 21.755], [0.996, 2.643, 19.589], [7.396, 2.546, 17.953], [10.364, 9.62, 23.23], [1.237, 2.619, 21.757], [2.675, 2.62, 23.286], [0.426, 3.756, 17.385], [9.489, 2.726, 14.775], [6.177, 9.631, 19.604], [5.895, 4.613, 17.669], [5.111, 9.616, 23.228], [9.074, 4.364, 22.858], [5.117, 2.616, 23.234], [5.119, 6.12, 23.234], [7.922, 9.616, 23.293], [2.351, 4.369, 21.471], [2.22, 2.162, 15.571], [2.197, 2.534, 17.794], [10.323, 4.365, 21.272], [2.237, 9.726, 17.902], [10.4, 2.118, 12.155], [3.642, 2.648, 19.316], [1.107, 7.659, 14.07], [7.355, 3.359, 16.06], [7.413, 9.748, 16.88], [6.908, 10.554, 14.582], [0.15, 0.714, 15.313], [3.13, 6.237, 15.549], [1.058, 8.309, 12.116], [10.085, 7.494, 15.574], [4.119, 9.082, 13.701], [0.775, 7.704, 17.478], [8.767, 1.165, 17.335], [8.539, 4.33, 17.939], [6.61, 4.784, 13.919], [2.951, 8.243, 15.099], [1.785, 5.474, 13.918], [1.676, 3.418, 10.794], [7.2, 2.455, 14.086], [4.942, 4.671, 15.537]]}, "notes_on_the_results": {"known_limit": "Where our DFT code holds a lanthanide's 4f shell in the core, it uses pslibrary's PAW files with an added f projector. That projector was set by agreement with VASP, so a repeat in VASP isn't wholly independent. "}, "run_times": ["melt and quench of 2 cells with the learned potential PET-MAD, 64 runs (164 atoms): 2,757 to 4,960 s each on 4 vCPUs (AMD EPYC, Intel Xeon).", "r²SCAN relaxation in our DFT code, 127 runs (164 atoms): 118 to 1,465 s each on 16 vCPUs (AMD EPYC, Intel Xeon).", "HSE06 single point in our DFT code, 4 runs (164 atoms): 840 to 1,235 s each on 16 vCPUs (Intel Xeon)."]}